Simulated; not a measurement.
{"formula": "AuAsSe", "space_group": "Cm", "property": "lattice thermal conductivity", "of": {"temperature_K": 600}, "method": {"name": "the phonons' Boltzmann equation with three-phonon, four-phonon and isotope scattering but none by electrons, and wave-like tunnelling between branches, on forces from r²SCAN+rVV10", "program": "The DFT code, phono3py 4.13 and FourPhonon 1.3, with our own scripts for the force constants", "known_error": "In our test on six metals, against the lattice's part in published calculations that have the electrons' scattering, three came within 15% and three were about 2 to 4 times too high, and four carbides and nitrides that we checked for their high values were 4 to 9 times too high."}, "notes": ["The crystal is taken as perfectly ordered, and any mixing of its elements on one kind of site, as in a solid solution, would usually lower the conductivity, and greatly if their masses differ widely.", "The conductivity is a mean over directions, for the perfect lattice as it is at 0 K, whether or not that survives to this temperature.", "The force constants were fitted to the forces in 252 randomly displaced supercells, without the long-range forces of Born charges, which need a gap.", "Across weak bonds the value is the least sure: in three layered crystals, other random supercells moved it by 11 to 24%, and the ratio of the best direction to the worst by up to 37%.", "The strongest bonds set the cubic forces' share, which says little of a loosely held atom.", "The carriers' medians are weighted by the heat that each mode carries, and that of the free path needn't be the product of the other two. These medians follow whichever modes still carry the heat, so more scattering can raise them.", "The carriers' speed along a direction is only its part that way, and the figures that name no direction are of the mean.", "Branches are counted from the lowest at each wavevector.", "The phonons' mesh has 5,814 wavevectors, and a listed mode's share of the heat is that of all its equivalent wavevectors together. The modes nearest Γ also stand for the longer waves that the mesh misses, so their shares, and those of the lowest frequencies, depend on the mesh. The four-phonon rates are sampled at random, so the lifetime and share of a mode that is scattered mostly that way can be far off.", "Tunnelling between branches is in the conductivity, and is left out of the shares of the heat and of the medians.", "The grains' walls are taken to scatter every phonon. The values by axis within one grain include tunnelling.", "The heat capacity and the diffusivity too are the vibrations' alone.", "The supercells' electrons are smeared by 0.2 eV, which weakens any anomaly that comes from the Fermi surface.", "Wavevectors q are in the reciprocal axes of the conventional cell.", "The values leave out spin–orbit coupling.", "The remaining notes are on the crystal's structure and ground state.", "The crystal lies 43 meV per atom above another structure of this formula, one from our own calculations in space group Pbca."], "values": {"conductivity_W_per_m_K": 4.6, "conductivity_by_axis_W_per_m_K": {"a": 0.91, "b": 9.0, "c": 3.9}, "isotopically_pure_conductivity_W_per_m_K": 4.6, "conductivity_in_100_nm_grains_W_per_m_K": 3.4, "conductivity_by_axis_within_one_100_nm_grain_W_per_m_K": {"a": 0.63, "b": 6.9, "c": 2.7}, "frequency_below_which_heat_is_carried_in_100_nm_grains_cm-1": {"50%": 50, "90%": 81}, "percent_of_heat_by_the_lowest_three_branches_in_100_nm_grains": 93, "lattice_thermal_diffusivity_mm2_per_s": 2.5, "isochoric_heat_capacity_MJ_per_m3_K": 1.83, "heat_carriers": {"median_free_path_nm": 23, "median_speed_km_per_s": 1.7, "median_lifetime_ps": 11, "percent_of_heat_capacity_that_carries_half_the_heat": 3.5}, "heat_carriers_along_the_best_direction": {"median_speed_km_per_s": 1.6, "median_lifetime_ps": 10, "percent_of_heat_capacity_that_carries_half_the_heat": 2.8}, "heat_carriers_along_the_worst_direction": {"median_speed_km_per_s": 0.77, "median_lifetime_ps": 12, "percent_of_heat_capacity_that_carries_half_the_heat": 0.95}, "frequency_below_which_heat_is_carried_cm-1": {"50%": 45, "90%": 76}, "percent_of_heat_by_frequency_cm-1": {"0 to 10": 4, "10 to 20": 10, "20 to 30": 11, "30 to 40": 16, "40 to 50": 17, "50 to 60": 15, "60 to 70": 12, "70 to 80": 7, "80 to 90": 3, "over 90": 5}, "percent_of_heat_by_branch": {"1": 24, "2": 40, "3": 31, "4": 3, "5": 1, "6": 0, "7 to 9": 1}, "modes_that_carry_the_most_heat": [{"branch": 3, "at": "q = (0, 0, 1/17)", "equivalent_wavevectors": 2, "frequency_cm-1": 13, "speed_km_per_s": 3.1, "lifetime_ps": 160, "percent_of_heat": 1.4}, {"branch": 3, "at": "q = (1/9, 1/19, 0)", "equivalent_wavevectors": 4, "frequency_cm-1": 20, "speed_km_per_s": 3.7, "lifetime_ps": 52, "percent_of_heat": 1.2}, {"branch": 3, "at": "q = (0, 1/19, 0)", "equivalent_wavevectors": 2, "frequency_cm-1": 18, "speed_km_per_s": 3.9, "lifetime_ps": 77, "percent_of_heat": 1.2}, {"branch": 1, "at": "q = (1/9, 0, 0)", "equivalent_wavevectors": 2, "frequency_cm-1": 5, "speed_km_per_s": 1.6, "lifetime_ps": 440, "percent_of_heat": 1.2}, {"branch": 2, "at": "q = (0, 1/19, 1/17)", "equivalent_wavevectors": 4, "frequency_cm-1": 12, "speed_km_per_s": 1.9, "lifetime_ps": 160, "percent_of_heat": 1.0}, {"branch": 2, "at": "q = (1/9, 0, 0)", "equivalent_wavevectors": 2, "frequency_cm-1": 6, "speed_km_per_s": 2.0, "lifetime_ps": 220, "percent_of_heat": 0.9}, {"branch": 2, "at": "q = (1/9, 1/19, −1/17)", "equivalent_wavevectors": 4, "frequency_cm-1": 12, "speed_km_per_s": 1.6, "lifetime_ps": 190, "percent_of_heat": 0.8}, {"branch": 3, "at": "q = (1/9, 2/19, 0)", "equivalent_wavevectors": 4, "frequency_cm-1": 37, "speed_km_per_s": 3.6, "lifetime_ps": 36, "percent_of_heat": 0.6}], "heat_capacity_weighted_anharmonic_linewidth_percent_of_frequency": 2.0, "cubic_forces_at_classical_thermal_displacements_percent_of_harmonic": 26, "four_phonon_percent_of_heat_carrying_phonons_scattering": 18, "tunnelling_percent_of_conductivity": 1}, "structure": {"cell": {"a": 7.822, "b": 3.781, "c": 4.56, "beta": 93.5}, "sites": [["Au", "2a", 0, 0, 0], ["As", "2a", 0.3851, 0, 0.2935], ["Se", "2a", 0.6109, 0, 0.6789]], "relaxed_in": "r²SCAN+rVV10", "starting_structure": "a calculated one from the Alexandria database"}, "ground_state": {"method": "r²SCAN+rVV10", "program": "dft", "energy_above_hull_meV_per_atom": 43, "magnetic_order": "none"}, "notes_on_the_results": {"notes": ["In r²SCAN+rVV10 the crystal has no gap, or one of under 0.1 eV. Heat that electrons carry, which is most of a good metal's, is left out, and so is their scattering of phonons. In our test, InAs, InSb and black phosphorus, whose calculated gaps are under 0.1 eV, came within 13% of their measured conductivities. Cu, TiC and θ-TaN came within 15% of the lattice's part in published calculations that have that scattering, but W was 4 times as high. Al was about 2 to 3.5 times as high as published even without it. TiN, HfN, TaC and NbC, which were checked for their high values, were 4 to 9 times as high as published lattice parts.", "The conductivity would be 33% higher without four-phonon scattering, and 13% lower in the relaxation-time approximation.", "Our own correction for the longest sound waves, which phono3py's mesh samples poorly, gives 5% of the conductivity.", "By the fitted force constants, the lowest optical mode at Γ is 102 cm⁻¹, with 43% of its kinetic energy on Au, 31% on Se and 26% on As; and the lowest mode of the waves that double the cell, at the zone-boundary point q = (1, 0, 0), is 29 cm⁻¹, moving the atoms mostly along b, with 60% of its kinetic energy on Au, 21% on As and 19% on Se. Under 40 cm⁻¹ the fit can be off by tens of cm⁻¹, and can hide a weak instability. A mode can be low because its atoms are heavy, so these shares needn't show which atom is held most loosely.", "A separate calculation of its harmonic spectrum, by frozen waves, found no imaginary mode at its own wavevectors."]}, "run_times": {"this_property": ["Drawing of randomly displaced supercells: 2 s on 4 vCPUs (AMD EPYC).", "r²SCAN+rVV10 single point, 256 runs: from 6 s (18 atoms, 36 k-points) to 69 s (30 atoms, 4×4×4 k-mesh) on 16 vCPUs, summing to 98 min.", "phono3py and FourPhonon, phonon Boltzmann transport with three-phonon scattering and randomly sampled four-phonon processes, after a fit of force constants to given forces (3 atoms, 5,814 three-phonon q-points): 8.3 min on 16 vCPUs (AMD EPYC).", "Together these used 28 vCPU-hours."]}}